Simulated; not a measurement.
{"formula": "Pt2CdZn", "space_group": "P4/mmm", "property": "plasma frequency and Fermi velocity", "method": {"name": "r²SCAN", "program": "The DFT code and BoltzTraP2 26.3.1", "known_error": "In our tests on 28 metals, its plasma frequencies missed the measured ones by 13% in the median and were mostly too high, most of all in the magnets Fe and FeSn, at 1.7 and 2.6 times the measured."}, "notes": ["BoltzTraP2 interpolated the bands from 312 irreducible k-points. The sums over the Fermi surface are at 300 K, without spin–orbit coupling. The plasma frequency is Drude's, unscreened. All electrons are taken to have one mean free path λ, which isn't calculated. Correlations that make electrons heavier are left out."], "values": {"plasma_frequency_eV": 7.19, "rms_fermi_velocity_1e5_m_per_s": 11.6, "resistivity_times_mean_free_path_1e-16_ohm_m2": 11.6, "lowest_plasma_frequency_eV": 6.77, "highest_plasma_frequency_eV": 7.96, "resistivity_times_mean_free_path_along_best_axis_1e-16_ohm_m2": 9.72, "resistivity_times_mean_free_path_along_worst_axis_1e-16_ohm_m2": 12.8}, "structure": {"cell": {"a": 2.924, "c": 7.272}, "sites": [["Pt", "2g", 0, 0, 0.2755], ["Cd", "1c", 0.5, 0.5, 0], ["Zn", "1d", 0.5, 0.5, 0.5]], "relaxed_in": "r²SCAN", "starting_structure": "a measured one from the Crystallography Open Database"}, "ground_state": {"method": "r²SCAN", "program": "dft", "energy_above_hull_meV_per_atom": 0, "magnetic_order": "none"}, "notes_on_the_results": {"notes": ["The plasma frequency is 6.77 eV in the ab plane and 7.96 along c, with a root mean square of 7.19. On their own k-mesh, these sums have 0.23 states per eV and atom at the Fermi level.", "The resistivity times λ is 12.8 × 10⁻¹⁶ Ω m² in the ab plane and 9.72 along c, with a harmonic mean of 11.6."]}, "run_times": {"this_property": ["r²SCAN single point with band energies, 3 runs (4 atoms, 726 k-points): from 7 s (bands at 126 k-points) to 11 s (bands at 320 k-points) on 4 vCPUs (AMD EPYC), summing to 26 s.", "BoltzTraP2, band interpolation and Boltzmann transport, 2 runs (4 atoms, 5 bands): 7 s (126 irreducible k-points) and 9 s (312 irreducible k-points) on 4 vCPUs (AMD EPYC).", "Together these used 2.8 vCPU-minutes."]}}